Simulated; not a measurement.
{"formula": "LaCo2Si", "space_group": "Cmcm", "property": "plasma frequency and Fermi velocity", "method": {"name": "r²SCAN", "program": "The DFT code and BoltzTraP2 26.3.1", "known_error": "In our tests on 28 metals, its plasma frequencies missed the measured ones by 13% in the median and were mostly too high, most of all in the magnets Fe and FeSn, at 1.7 and 2.6 times the measured."}, "notes": ["BoltzTraP2 interpolated the bands from 643 irreducible k-points. The sums over the Fermi surface are at 300 K, without spin–orbit coupling. The plasma frequency is Drude's, unscreened. All electrons are taken to have one mean free path λ, which isn't calculated. Correlations that make electrons heavier are left out.", "These are the figures of the magnetic order that is given, and can change much with that order.", "The remaining notes are on the crystal's structure and ground state.", "r²SCAN puts the magnetic metals Cr, Fe and Co too low in energy beside many of their compounds, so one that has been made can seem unstable, most of all where that element is among its competing phases.", "r²SCAN can give a metal moments that are too large, or that the real one lacks, and can choose the wrong order."], "values": {"plasma_frequency_eV": 2.96, "rms_fermi_velocity_1e5_m_per_s": 3.33, "resistivity_times_mean_free_path_1e-16_ohm_m2": 19.9, "lowest_plasma_frequency_eV": 2.21, "highest_plasma_frequency_eV": 3.34, "resistivity_times_mean_free_path_along_best_axis_1e-16_ohm_m2": 16.0, "resistivity_times_mean_free_path_along_worst_axis_1e-16_ohm_m2": 39.3, "spin_polarisation_of_current_percent": -16}, "structure": {"cell": {"a": 4.138, "b": 16.53, "c": 4.009}, "sites": [["La", "4c", 0, 0.1037, 0.25], ["Co", "4c", 0, 0.4657, 0.25], ["Co", "4c", 0, 0.752, 0.25], ["Si", "4c", 0, 0.3149, 0.25]], "relaxed_in": "r²SCAN", "starting_structure": "a guess, made by putting other elements into a known structure and scaling its cell"}, "ground_state": {"method": "r²SCAN", "program": "dft", "energy_above_hull_meV_per_atom": 90, "magnetic_order": "ferrimagnetic"}, "notes_on_the_results": {"notes": ["The plasma frequency is 3.34 eV along c, 3.19 along a and 2.21 along b, with a root mean square of 2.96.", "The resistivity times λ is 16.0 × 10⁻¹⁶ Ω m² along c, 16.0 along a and 39.3 along b, with a harmonic mean of 19.9.", "The mean plasma frequency is 1.92 eV for the majority spin and 2.25 eV for the minority spin, which add in squares. In these sums the two spins have 0.19 and 0.32 states per eV and atom, with root-mean-square velocities of 3.54 and 3.20 × 10⁵ m/s. With one relaxation time, the current's spin polarisation is 16%, in favour of the minority spin."]}, "run_times": {"this_property": ["r²SCAN single point with band energies, 5 runs (8 atoms, 630 k-points, spin-polarised): from 14 s (bands at 258 k-points) to 50 s (bands at 320 k-points) on 16 vCPUs, summing to 2.4 min.", "BoltzTraP2, band interpolation and Boltzmann transport, 3 runs (8 atoms, 11 bands): from 5 s (102 irreducible k-points) to 8 s (643 irreducible k-points) on 4 vCPUs (AMD EPYC), summing to 19 s.", "Together these used 40 vCPU-minutes."]}}